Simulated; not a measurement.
{"formula": "W2MoSe4S2", "space_group": "P3m1", "property": "electric field gradients and quadrupole couplings", "method": {"name": "r²SCAN+rVV10", "program": "dft", "known_error": "In our tests on 74 crystals, 83 quadrupole couplings of various elements lay typically 10% from the measured ones, and within 25% four times in five, though small ones can be far off."}, "notes": ["The gradients are for atoms at rest. Vzz is the tensor's principal value of largest size. A coupling is the size of eQVzz/h, for the isotope's tabulated quadrupole moment Q (Stone, IAEA, INDC(NDS)-0833, 2021). A site's number counts its element's sites in the structure's order.", "Spin–orbit coupling is left out, which can move the gradients at and beside W. In our tests it moved some heavy elements' by next to nothing, and Bi's in Bi₂Se₃ by over half.", "We haven't compared a gradient at W1 and W2 with measurement, so the known error doesn't cover it.", "The remaining notes are on the crystal's structure and ground state.", "With spin–orbit coupling a gap in r²SCAN+rVV10 is usually too narrow, so it needn't be nearer the real one than the gap without."], "caution": "The crystal's structure or ground state is in some doubt; see the notes after the results.", "structure": {"cell": {"a": 3.254, "c": 19.983}, "sites": [["W", "1a", 0, 0, 0], ["W", "1a", 0, 0, 0.3498], ["Mo", "1b", "1/3", "2/3", 0.6695], ["Se", "1a", 0, 0, 0.5856], ["Se", "1a", 0, 0, 0.7533], ["Se", "1b", "1/3", "2/3", 0.0842], ["Se", "1b", "1/3", "2/3", 0.9158], ["S", "1b", "1/3", "2/3", 0.273], ["S", "1b", "1/3", "2/3", 0.4266]], "relaxed_in": "r²SCAN+rVV10", "starting_structure": "a calculated one from the Alexandria database"}, "values": {"sites": {"W1": {"Vzz_1e21_V_per_m2": -15.6, "asymmetry": 0.0}, "W2": {"Vzz_1e21_V_per_m2": -19.1, "asymmetry": 0.0}, "Mo": {"Vzz_1e21_V_per_m2": -6.31, "asymmetry": 0.0, "isotope": "95Mo", "quadrupole_coupling_size_MHz": 3.36, "highest_NQR_line_MHz": 1.01}, "Se1": {"Vzz_1e21_V_per_m2": -10.2, "asymmetry": 0.0}, "Se2": {"Vzz_1e21_V_per_m2": -10.1, "asymmetry": 0.0}, "Se3": {"Vzz_1e21_V_per_m2": -8.03, "asymmetry": 0.0}, "Se4": {"Vzz_1e21_V_per_m2": -7.55, "asymmetry": 0.0}, "S1": {"Vzz_1e21_V_per_m2": -5.64, "asymmetry": 0.0, "Vzz_axis": "along c", "isotope": "33S", "quadrupole_coupling_size_MHz": 9.47, "highest_NQR_line_MHz": 4.73}, "S2": {"Vzz_1e21_V_per_m2": -5.44, "asymmetry": 0.0, "Vzz_axis": "along c", "isotope": "33S", "quadrupole_coupling_size_MHz": 9.13, "highest_NQR_line_MHz": 4.56}}}, "ground_state": {"method": "r²SCAN+rVV10", "program": "dft", "energy_above_hull_meV_per_atom": 21, "magnetic_order": "none"}, "notes_on_the_results": {"notes": ["By Löwdin's projections, S1's p orbital along the axis of Vzz holds 1.57 electrons, and the two across it 1.40 each on average; S2's p orbital along the axis of Vzz holds 1.56 electrons, and the two across it 1.41 each on average. These counts move charge from anions to cations, so they compare only between sites with like neighbours, and to about 0.03 electron. In our tests an imbalance of under 0.2 electron followed the gradient poorly.", "The remaining notes are on the crystal's structure and ground state.", "At its size, the gap in r²SCAN+rVV10 is typically 20 to 40% too narrow, by our tests, and can be under half the real one."]}, "run_times": {"this_property": ["r²SCAN+rVV10 single point with electric field gradients (9 atoms, 288 k-points): 29 s on 4 vCPUs (AMD EPYC).", "r²SCAN+rVV10 single point (9 atoms, 288 k-points): 32 s on 4 vCPUs (AMD EPYC).", "Together these used 4.1 vCPU-minutes."]}}